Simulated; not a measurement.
{"formula": "AlTaVO6", "space_group": "P4_2nm", "property": "effective masses", "method": {"name": "r²SCAN+U without spin–orbit coupling or phonons, as the bare bands' conductivity masses, averaged over each edge's carriers at 300 K", "program": "The DFT code and BoltzTraP2 26.3.1"}, "notes": ["A carrier's mass is the harmonic mean over directions.", "The distance to the next band is the least at one k-point, among the states within 0.1 eV of the edge.", "Spin–orbit coupling on its heavy atoms can change the masses markedly.", "The moments are held in their order, which a real crystal may have lost at 300 K. Another order, even of nearly the same energy, can halve or double a heavy mass.", "Values are capped at 50 mₑ. A heavier mass is only rough, and the interpolation's noise can make it far too light.", "These masses can depend strongly on the U, and with the same U two codes differed by a quarter in one of our tests. Real carriers in such a crystal may hop as small polarons, which are left out.", "Coordinates of k are in the reciprocal axes of the conventional cell.", "The remaining notes are on the crystal's structure and ground state.", "r²SCAN+U can choose the wrong magnetic order, or give one to a crystal that really has none.", "A U can give moments to a compound with one d electron that really has none, as it does the metal SrVO₃, and VO₂, whose ions really pair."], "caution": "Some of these results are doubtful; see the notes after them.", "values": {"electron_mass_mₑ": 12, "electron_masses_by_direction_mₑ": {"in the ab plane": 8.7, "along c": "over 50"}, "electron_density_of_states_mass_mₑ": 19, "effective_density_of_conduction_states_at_300_K_per_cm3": 2e+21, "conduction_bottom_at": "near k = (0.36, 0.36, 0.5)", "distance_to_the_next_conduction_band_of_its_spin_eV": 0.09, "hole_mass_mₑ": 6.0, "hole_masses_by_direction_mₑ": {"in the ab plane": 6.6, "along c": 5.1}, "hole_density_of_states_mass_mₑ": 12, "effective_density_of_valence_states_at_300_K_per_cm3": 9.8e+20, "valence_top_at": "R", "distance_to_the_next_valence_band_of_its_spin_eV": 0.48}, "structure": {"cell": {"a": 4.528, "c": 8.878}, "sites": [["Al", "2a", 0, 0, 0], ["Ta", "2a", 0, 0, 0.3383], ["V", "2a", 0, 0, 0.67], ["O", "4c", 0.1907, 0.1907, 0.8363], ["O", "4c", 0.2019, 0.2019, 0.1619], ["O", "4c", 0.2039, 0.2039, 0.4996]], "relaxed_in": "r²SCAN+U (U = 1 eV on V)", "starting_structure": "a calculated one from the Alexandria database"}, "ground_state": {"method": "r²SCAN+U", "program": "dft", "energy_above_hull_meV_per_atom": 24, "magnetic_order": "antiferromagnetic"}, "notes_on_the_results": {"notes": ["Electrons, whose edge lies at a point near k = (0.36, 0.36, 0.5): 8.70 mₑ in the ab plane and 59 along c, with a harmonic mean of 12.2. Their density-of-states mass, with all bands and valleys, is 18.7 mₑ. At the edge's own wavevector, the next band of its spin lies 0.46 eV higher. Among the states within 0.1 eV of the edge, that vertical distance falls to about 0.09 eV.", "HSE06 puts the valence top at Γ, so the holes' masses may differ from these.", "The gap of these bands, 1.54 eV, is well under HSE06's, 3.11, but HSE06 can overstate the gaps of such compounds, so either may be the nearer."], "on_the_method": {"known_error": "We have no test on magnets or on bands as narrow as its electrons' and holes', whose masses depend strongly on the functional and the U, and whose real carriers often hop as small polarons."}}, "run_times": {"this_property": ["r²SCAN+U single point with band energies, 4 runs (18 atoms, 192 k-points, spin-polarised): from 23 s (bands at 64 k-points) to 75 s (bands at 320 k-points) on 16 vCPUs (AMD EPYC), summing to 3.1 min.", "BoltzTraP2, band interpolation and Boltzmann transport (18 atoms, 8 bands, 308 irreducible k-points): 6 s on 4 vCPUs (AMD EPYC).", "Together these used 51 vCPU-minutes."]}}